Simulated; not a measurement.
{"formula": "Sc2Ti2O5Se2", "space_group": "I4/mmm", "property": "refractive index and optical absorption", "method": {"name": "r²SCAN by independent particles, moved to HSE06's gap, without excitons, local fields, phonons or spin–orbit coupling", "program": "dft", "known_error": "In our tests on 54 crystals with direct gaps over 1.2 eV, it missed the refractive index measured below the gap by 3% on average, while Abbe numbers were about a quarter too high, and absorption near the edge was often only half the measured."}, "notes": ["The onsets share the error of HSE06's gap. In our tests on 150 semiconductors to which it gave 1 to 4 eV, HSE06 missed the measured gap by 0.3 eV on average, and was up to about 1 eV too narrow in ionic ones."], "caution": "Some of these results are doubtful; see the notes after them.", "structure": {"cell": {"a": 3.654, "c": 25.48}, "sites": [["Sc", "4e", 0, 0, 0.3531], ["Ti", "4e", 0, 0, 0.0709], ["O", "2a", 0, 0, 0], ["O", "8g", 0, 0.5, 0.0921], ["Se", "4e", 0, 0, 0.1924]], "relaxed_in": "r²SCAN", "starting_structure": "a calculated one from the Alexandria database"}, "values": {"refractive_index_at_long_wavelengths": 2.59, "electronic_permittivity": 6.7, "refractive_index_at_589_nm": 2.89, "refractive_index_at_589_nm_by_polarisation": {"across c": 2.91, "along c": 2.84}, "birefringence_at_long_wavelengths": 0.089, "birefringence_at_589_nm": 0.063, "abbe_number": null, "onset_of_direct_absorption_at_1_per_μm_eV": 2.25, "onset_above_band_gap_eV": 0.95, "onset_of_direct_absorption_at_10_per_μm_eV": 2.91, "direct_absorption_at_589_nm_per_μm": 0.28, "efficiency_of_an_ideal_solar_cell_0.5_μm_thick_by_direct_absorption_percent": 11.4}, "ground_state": {"method": "r²SCAN", "program": "dft", "energy_above_hull_meV_per_atom": 72, "magnetic_order": "none"}, "notes_on_the_results": {"notes": ["Every transition is moved up by 0.70 eV, which makes the least direct gap 1.29 eV, as in HSE06. That is also its band gap.", "The transition across r²SCAN's least direct gap, at Γ, is forbidden or nearly so: its Kane energy 2|p|²/m is under 0.01 eV. The first transition at that point whose mean Kane energy is 1 eV or more lies 1.95 eV higher.", "Direct absorption that is under 1 per μm, but can still matter in a thick piece, begins at the least direct gap of 1.29 eV.", "The polarisations' onsets lie close together: their spread, from where one reaches 1 per μm to where all do, is 0.01 eV.", "Up to 8 eV, the mean ε₂, smoothed by 0.1 eV, has peaks of 10 at 4.4 eV and 7.7 at 5.8 eV.", "Light of 589 nm lies above the direct gap, so the index there is the real part of a complex one, which we haven't tested and which can change fast with the wavelength. The mean index rises by 0.1952 from 656 to 486 nm, for an Abbe number of 9.7, which doesn't count, since the crystal absorbs at or near those wavelengths.", "Sunlight (AM1.5G) offers 36.1 mA/cm² above the band gap of 1.29 eV, of which a film 500 nm thick on a mirror, with no reflection at its front, absorbs 12.8. With only the radiative loss of a perfect absorber with that gap, a film's efficiency would be 11.4%. That is as uncertain as the absorption near the edge.", "The shift exceeds the gap that it corrects, so the strength of the absorption near the edge is uncertain. Local fields would lower the index and the absorption most for light polarised perpendicular to its layers. In our tests on four layered semiconductors, that index less the one within the layers was 0.2 to 0.6 too high, so a large birefringence may be half the real one, and a small one many times too small or of the wrong sign.", "Spin–orbit coupling, which is left out, narrows the least direct gap by 0.13 eV, and may move the onsets by as much.", "The remaining notes are on the crystal's structure and ground state.", "At its size, the gap in r²SCAN is typically 20 to 40% too narrow, by our tests, and can be under half the real one."]}, "run_times": {"this_property": ["HSE06 single point with band energies (11 atoms, 144 k-points, bands at 1 k-point): 21 s on 16 vCPUs (AMD EPYC).", "r²SCAN single point with independent-particle optics (11 atoms, 200 k-points, 110 bands, k·p interpolation between the k-points): 44 s on 4 vCPUs (AMD EPYC).", "r²SCAN single point with independent-particle optics (11 atoms, 200 k-points, 1 k-point for the optics, 35 empty bands): 14 s on 4 vCPUs (AMD EPYC).", "Together these used 9.5 vCPU-minutes."]}}